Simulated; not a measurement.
{"formula": "La2Hf2O7", "space_group": "Fd-3m", "property": "electric field gradients and quadrupole couplings", "method": {"name": "r²SCAN", "program": "dft", "known_error": "In our tests on 74 crystals, 83 quadrupole couplings of various elements lay typically 10% from the measured ones, and within 25% four times in five, though small ones can be far off."}, "notes": ["The gradients are for atoms at rest. Vzz is the tensor's principal value of largest size. A coupling is the size of eQVzz/h, for the isotope's tabulated quadrupole moment Q (Stone, IAEA, INDC(NDS)-0833, 2021). A site's number counts its element's sites in the structure's order.", "Spin–orbit coupling is left out, which can move the gradients at and beside Hf. In our tests it moved some heavy elements' by next to nothing, and Bi's in Bi₂Se₃ by over half.", "The remaining notes are on the crystal's structure and ground state.", "The gap in r²SCAN is typically 20 to 30% too narrow, by our tests."], "caution": "The crystal's structure or ground state is in some doubt; see the notes after the results.", "structure": {"origin_choice": 2, "cell": {"a": 10.773}, "sites": [["La", "16c", 0, 0, 0], ["Hf", "16d", 0.5, 0.5, 0.5], ["O", "8a", 0.125, 0.125, 0.125], ["O", "48f", 0.42, 0.125, 0.125]], "relaxed_in": "r²SCAN", "starting_structure": "a calculated one from the Materials Project"}, "values": {"sites": {"La": {"Vzz_1e21_V_per_m2": -16.1, "asymmetry": 0.0, "Vzz_axis": "along ⟨111⟩ (towards a neighbouring O)", "isotope": "139La", "quadrupole_coupling_size_MHz": 80.4, "highest_NQR_line_MHz": 17.2}, "Hf": {"Vzz_1e21_V_per_m2": 25.1, "asymmetry": 0.0, "isotope": "177Hf", "quadrupole_coupling_size_MHz": 2043, "highest_NQR_line_MHz": 438}, "O1": {"Vzz_1e21_V_per_m2": 0.0}, "O2": {"Vzz_1e21_V_per_m2": 1.86, "asymmetry": 0.66, "isotope": "17O", "quadrupole_coupling_size_MHz": 1.15, "highest_NQR_line_MHz": 0.323}}}, "ground_state": {"method": "r²SCAN", "program": "dft", "energy_above_hull_meV_per_atom": 0, "magnetic_order": "none"}, "notes_on_the_results": {"notes": ["Among the atoms of La, Vzz lies along 4 different directions.", "The remaining notes are on the crystal's structure and ground state.", "Learned potentials relaxed some other structures of this formula and put them higher, and DFT didn't calculate them, so one may still be lower."]}, "run_times": {"this_property": ["r²SCAN single point with electric field gradients (22 atoms, 5×5×5 k-mesh): 11 s on 4 vCPUs (AMD EPYC)."]}}